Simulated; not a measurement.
{"formula": "Ba3(VO)2(PO4)4", "space_group": "P-1", "property": "point defect", "of": {"defect": "Si on V's site"}, "method": {"name": "HSE06 supercell at one k-point, with the atoms held where r²SCAN left them after a search in PBEsol, and corrected for its size", "program": "VASP 6.6.1, with our DFT code for the band gap and the permittivities, and pydefect 0.10.1 for the correction"}, "notes": ["Charges from +3 to −1 were calculated, in a supercell of 81 atoms whose images lie 10.8 Å apart. There, at one mean-value k-point, away from Γ, VASP relaxed 16 defect structures with PBEsol, and then, with r²SCAN, the best at each charge that the defect held. A relaxation stops, often at its first step in the second functional, once it is predicted to gain under 4 meV more in the first or 8 meV in the second, and that gain is counted. One that runs out of steps may have up to 50 meV left. The size correction (after Kumagai and Oba) uses a static permittivity of 8.5 to 15.4 by axis.", "The remaining notes are on the crystal's structure and ground state.", "The gap in r²SCAN is typically 20 to 30% too narrow, by our tests."], "caution": "Some of these results are doubtful; see the notes after them.", "values": {"stable_charges": null, "transition_levels": null}, "structure": {"cell": {"a": 4.747, "b": 8.826, "c": 9.494, "alpha": 89.07, "beta": 77.82, "gamma": 79.05}, "sites": [["Ba", "1a", 0, 0, 0], ["Ba", "2i", 0.421, 0.7863, 0.412], ["V", "2i", 0.2522, 0.5998, 0.7682], ["P", "2i", 0.1906, 0.6288, 0.1348], ["P", "2i", 0.2879, 0.1492, 0.2873], ["O", "2i", -0.0031, 0.7548, 0.2378], ["O", "2i", 0.0055, 0.2041, 0.2263], ["O", "2i", 0.0543, 0.4826, 0.1317], ["O", "2i", 0.2042, 0.1006, 0.4431], ["O", "2i", 0.2399, 0.5433, 0.6098], ["O", "2i", 0.2689, 0.6865, 0.9831], ["O", "2i", 0.4417, 0.2886, 0.2932], ["O", "2i", 0.4748, 0.575, 0.1959], ["O", "2i", 0.4717, 0.0162, 0.1895]], "relaxed_in": "r²SCAN", "starting_structure": "a guess, made by putting other elements into another crystal's structure, and relaxing or resizing it with learned potentials"}, "ground_state": {"method": "r²SCAN", "program": "our DFT code", "energy_above_hull_meV_per_atom": 0, "magnetic_order": "none"}, "notes_on_the_results": {"notes": ["VASP then ran HSE06 on four of the defect's structures and on the perfect cell, with the atoms held. Those are the states that were stable in r²SCAN or might become so, and the hybrid hasn't tested any other charge. The valence-band top is the perfect cell's highest level, moved by r²SCAN's step from its k-point to the true top, and the gap of 3.2 eV is HSE06's by our DFT code.", "Its levels in HSE06 aren't settled, since not every run finished soundly.", "Counting from the valence-band top, the study from r²SCAN's energies, in the same gap, has (+1/0) at 0.87 eV; (0/−1) at 2.34 eV.", "These further numbers aren't settled. By HSE06's own states, at +1, 0 and −1, (+1/0) lies 1.08 eV above the valence-band top, and (0/−1) lies 0.82 eV below the conduction-band bottom."], "on_the_method": {"known_error": "Only two deep acceptors' levels were checked, which were 0.06 and 0.13 eV deeper than measured."}}, "run_times": {"this_property": ["Our DFT code, r²SCAN single point (27 atoms, 36 k-points): 8 s on 16 vCPUs (Intel Xeon).", "Our DFT code, HSE06 single point with band energies (27 atoms, 36 k-points, bands at 3 k-points): 7.8 min on 32 vCPUs (Intel Xeon).", "Our DFT code, r²SCAN single point with band energies (27 atoms, 63 k-points, bands at 4 k-points): 11 s on 16 vCPUs (Intel Xeon).", "Our DFT code, r²SCAN DFPT Γ-point phonons, permittivity and Born charges with their ground state (27 atoms, 48 k-points, further k-points of its own for the field's response): 2.3 min on 16 vCPUs (Intel Xeon).", "pydefect, finite-size charge corrections, 19 runs: 2 to 4 s each on 4 vCPUs, summing to 44 s.", "Its runs, timed or not, include those on the perfect crystal, and the semilocal search for the defect's structures."]}}